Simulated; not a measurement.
{"formula": "Mg30CdZnO32", "space_group": "P4/mmm", "property": "effective masses", "method": {"name": "r²SCAN without spin–orbit coupling or phonons, as the bare bands' conductivity masses, averaged over each edge's carriers at 300 K", "program": "The DFT code and BoltzTraP2 26.3.1", "known_error": "In our tests against HSE06 with spin–orbit coupling, r²SCAN's mean masses were 8% off for the electrons of 12 semiconductors and 13% off for the holes of nine, which were mostly too light."}, "notes": ["A carrier's mass is the harmonic mean over directions.", "The distance to the next band is the least at one k-point, among the states within 0.1 eV of the edge.", "Values are capped at 50 mₑ. A heavier mass is only rough, and the interpolation's noise can make it far too light.", "The calculated cell is nearly 32 copies of a smaller one. That folds the bands, so the next band can be the same one, brought from another wavevector.", "The remaining notes are on the crystal's structure and ground state.", "The gap in r²SCAN is typically 20 to 30% too narrow, by our tests."], "values": {"electron_mass_mₑ": 0.38, "electron_masses_by_direction_mₑ": {"in the ab plane": 0.38, "along c": 0.39}, "electron_density_of_states_mass_mₑ": 0.38, "effective_density_of_conduction_states_at_300_K_per_cm3": 5.8e+18, "distance_to_the_next_conduction_band_eV": 2.07, "hole_mass_mₑ": 2.6, "hole_masses_by_direction_mₑ": {"in the ab plane": 1.8, "along c": "over 50"}, "hole_density_of_states_mass_mₑ": 4.1, "effective_density_of_valence_states_at_300_K_per_cm3": 2.1e+20, "distance_to_the_next_valence_band_eV": 0.1}, "structure": {"cell": {"a": 8.455, "c": 8.458}, "sites": [["Mg", "1a", 0, 0, 0], ["Mg", "1c", 0.5, 0.5, 0], ["Mg", "2e", 0, 0.5, 0.5], ["Mg", "2f", 0, 0.5, 0], ["Mg", "4j", 0.2502, 0.2502, 0], ["Mg", "4k", 0.2524, 0.2524, 0.5], ["Mg", "8s", 0.2524, 0, 0.2477], ["Mg", "8t", 0.2503, 0.5, 0.2498], ["Cd", "1b", 0, 0, 0.5], ["Zn", "1d", 0.5, 0.5, 0.5], ["O", "2g", 0, 0, 0.2364], ["O", "2h", 0.5, 0.5, 0.2463], ["O", "4i", 0, 0.5, 0.248], ["O", "4l", 0.2519, 0, 0], ["O", "4m", 0.2635, 0, 0.5], ["O", "4n", 0.2503, 0.5, 0], ["O", "4o", 0.2492, 0.5, 0.5], ["O", "8r", 0.2499, 0.2499, 0.2505]], "relaxed_in": "r²SCAN", "starting_structure": "a calculated one from the Materials Project"}, "ground_state": {"method": "r²SCAN", "program": "dft", "energy_above_hull_meV_per_atom": 17, "magnetic_order": "none"}, "notes_on_the_results": {"notes": ["Holes: 1.76 mₑ in the ab plane and over 360 along c, with a harmonic mean of 2.63. Their density-of-states mass, with all bands and valleys, is 4.07 mₑ. At the edge's own wavevector, the next band lies 0.23 eV lower. Among the states within 0.1 eV of the edge, that vertical distance falls to about 0.10 eV."]}, "run_times": {"this_property": ["r²SCAN single point with band energies, 6 runs (64 atoms, 3×3×3 k-mesh): from 9 s (bands at 1 k-point) to 2.8 min (bands at 320 k-points) on 16 vCPUs (AMD EPYC), summing to 8.0 min.", "BoltzTraP2, band interpolation and Boltzmann transport (64 atoms, 7 bands, 227 irreducible k-points): 3 s on 4 vCPUs (AMD EPYC).", "Together these used 2.1 vCPU-hours."]}}